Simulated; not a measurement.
{"formula": "Sc4PSe3", "space_group": "I4/mmm", "property": "plasma frequency and Fermi velocity", "method": {"name": "r²SCAN", "program": "The DFT code and BoltzTraP2 26.3.1", "known_error": "In our tests on 28 metals, its plasma frequencies missed the measured ones by 13% in the median and were mostly too high, most of all in the magnets Fe and FeSn, at 1.7 and 2.6 times the measured."}, "notes": ["BoltzTraP2 interpolated the bands from 153 irreducible k-points. The sums over the Fermi surface are at 300 K, without spin–orbit coupling. The plasma frequency is Drude's, unscreened. All electrons are taken to have one mean free path λ, which isn't calculated. Correlations that make electrons heavier are left out."], "values": {"plasma_frequency_eV": 4.6, "rms_fermi_velocity_1e5_m_per_s": 6.34, "resistivity_times_mean_free_path_1e-16_ohm_m2": 15.2, "lowest_plasma_frequency_eV": 2.41, "highest_plasma_frequency_eV": 5.37, "resistivity_times_mean_free_path_along_best_axis_1e-16_ohm_m2": 11.3, "resistivity_times_mean_free_path_along_worst_axis_1e-16_ohm_m2": 48.7}, "structure": {"cell": {"a": 5.412, "c": 10.917}, "sites": [["Sc", "4c", 0, 0.5, 0], ["Sc", "4e", 0, 0, 0.2321], ["P", "2a", 0, 0, 0], ["Se", "2b", 0, 0, 0.5], ["Se", "4d", 0, 0.5, 0.25]], "relaxed_in": "r²SCAN", "starting_structure": "a calculated one from the Alexandria database"}, "ground_state": {"method": "r²SCAN", "program": "dft", "energy_above_hull_meV_per_atom": 23, "magnetic_order": "none"}, "notes_on_the_results": {"notes": ["The plasma frequency is 5.37 eV in the ab plane and 2.41 along c, with a root mean square of 4.60. On their own k-mesh, these sums have 0.40 states per eV and atom at the Fermi level.", "The resistivity times λ is 11.3 × 10⁻¹⁶ Ω m² in the ab plane and 48.7 along c, with a harmonic mean of 15.2.", "The remaining notes are on the crystal's structure and ground state.", "Another structure of this formula, one from OQMD in space group Cmmm, lies 16 meV per atom below the crystal."]}, "run_times": {"this_property": ["r²SCAN single point with band energies (8 atoms, 288 k-points, bands at 50 k-points): 15 s on 4 vCPUs (Intel Xeon).", "r²SCAN single point with band energies, 2 runs (8 atoms, 288 k-points): 10 s (bands at 153 k-points) and 11 s (bands at 320 k-points) on 16 vCPUs (Intel Xeon).", "BoltzTraP2, band interpolation and Boltzmann transport, 2 runs (8 atoms, 6 bands): 5 s (50 irreducible k-points) and 5 s (153 irreducible k-points) on 4 vCPUs (AMD EPYC).", "Together these used 7.3 vCPU-minutes."]}}